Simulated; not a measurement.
{"formula": "Li2AgBiF6", "space_group": "R3", "property": "spin–orbit splittings at the band edges", "method": {"name": "r²SCAN with spin–orbit coupling", "program": "dft", "known_error": "In our tests on 11 semiconductors with no atom heavier than tellurium, r²SCAN's split-off energies were typically 5% under the measured ones (in Carrier and Wei, arXiv:cond-mat/0403409), while its gaps are usually too narrow, and its spin splittings have had only one test against measurement (Sakano et al., arXiv:1205.3005)."}, "notes": ["The bands, and so the gap, were made self-consistent with spin–orbit coupling, with no atom moved.", "Coordinates of k are in the reciprocal axes of the conventional cell.", "The remaining notes are on the crystal's structure and ground state.", "r²SCAN puts Cu's and Ag's filled d levels too high, so such a compound's gap is typically 1 to 2 eV too narrow, and can close.", "With spin–orbit coupling a gap in r²SCAN is usually too narrow, so it needn't be nearer the real one than the gap without."], "structure": {"cell": {"a": 5.52, "c": 13.46}, "sites": [["Li", "3a", 0, 0, 0], ["Li", "3a", 0, 0, 0.487], ["Ag", "3a", 0, 0, 0.2332], ["Bi", "3a", 0, 0, 0.7156], ["F", "9b", -0.0012, 0.5864, 0.7493], ["F", "9b", 0.0247, 0.442, 0.2608]], "relaxed_in": "r²SCAN", "starting_structure": "a calculated one from the Alexandria database"}, "values": {"r²SCAN_gap_without_the_coupling_eV": 3.95, "r²SCAN_gap_with_the_coupling_eV": 3.35, "valence_top_at": "near k = (0.17, 0.38, 1.04)", "conduction_bottom_at": "near k = (0.06, −0.04, 1.48)", "valence_spin_splitting_meV": 42, "valence_spin_splitting_coefficient_α_eV_Å": 0.14, "conduction_spin_splitting_meV": 37, "conduction_spin_splitting_coefficient_α_eV_Å": 0.25}, "ground_state": {"method": "r²SCAN", "program": "dft", "energy_above_hull_meV_per_atom": 27, "magnetic_order": "none"}, "notes_on_the_results": {"notes": ["Without the coupling, the valence edge at the zone-boundary point k = (0.5, 0, 0.5) has three levels within 273 meV. With it, the second pair of levels there lies 182 meV lower than the first, and the third 331 meV lower. The closest fit to one threefold level has a split-off energy of 167 meV. That doesn't count as a value, since without the coupling another level lies only 222 meV beyond them, and may be among those pairs.", "Without the coupling, the conduction edge isn't a threefold level that lies clear of the other bands, so it gets no split-off energy.", "Spins at the valence edge: the band's two branches lie 42 meV apart. The edge lies 0.198 Å⁻¹ from the zone-boundary point k = (0, 0.5, 1), where time reversal makes them meet, and 13 meV higher than the band there. Near that point they part by 2αk, with a linear coefficient α of 0.14 eV Å roughly along [1 −2 0], 0.07 roughly along [1 0 −3], and next to nothing at right angles to both. The spins keep mostly to one axis, roughly along [3 3 2]. Their component along it makes up 99% of their squared length, with each direction of k weighted by its splitting squared. The points that are equivalent to it, or nearly, have other axes, and over them all the share is 76%. Rashba's pattern makes up 37% of the spins' squared length, with the same weights.", "Spins at the conduction edge: the band's two branches lie 37 meV apart. The edge lies 0.073 Å⁻¹ from the zone-boundary point k = (0, 0, 1.5), where time reversal makes them meet, and 7.9 meV lower than the band there. Near that point they part by 2αk, with a linear coefficient α of 0.25 eV Å across [0 0 1] and 0.09 along it. The spins point towards the point or away from it, in a radial pattern. Their component along any one axis makes up at most 48% of their squared length, with each direction of k weighted by its splitting squared. Rashba's pattern makes up 15% of the spins' squared length, with the same weights."]}, "run_times": {"this_property": ["r²SCAN+SOC single point with band energies (10 atoms, 4×4×4 k-mesh, with a search for the band edges over many further k-points): 18 s on 16 vCPUs (Intel Xeon)."]}}